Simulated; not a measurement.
{"step": "Ru(C2H5)Cp(CO)2* → Ru(CH3CH)Cp(CO)2* + H*", "covered_by": "O*, 15 in the cell, or 8.9 a nm²", "abbreviations": {"Cp": "cyclopentadienyl, C5H5"}, "face": "Ru(10-15)", "about": "Part of a network of reactions for the thermal atomic layer deposition of Ru on itself. The slab was cut from the crystal at rev-vdW-DF2's lattice (a = 2.711, c = 4.276 Å), and is 7.2 Å thick, with its lowest 50% of atoms held. It has narrow (0001) terraces, between steps of both close-packed sorts. In rev-vdW-DF2's tests of this slab with Cl, CO and an adatom, a finer k-mesh than the energies' moved an energy of adsorption by up to 0.01 eV (0.6%), a wider cell (where the site was the same) by 0.01 eV (0.6%), and more held layers by 0.13 eV (7.0%), where the percentages are of those energies' mean size.", "method": "Plane-wave PAW DFT in our DFT code. rev-vdW-DF2 made the structures and vibrations, from starts that learned potentials proposed, and r²SCAN+rVV10, optB88-vdW and RPBE are single points on those structures. optB88-vdW is close kin to rev-vdW-DF2, so their agreement shows little. RPBE has no dispersion, so it binds large fragments too weakly, to the slab and to each other. A star marks what is adsorbed. Energies are electronic, with no zero-point energy unless they say so. PET-MAD ran with D3 dispersion. The slab is Ru100, with its lowest 50 atoms held, in a cell of 1.69 nm² by 25 Å, with a dipole correction. Its k-mesh is 2×2 shifted for structures and 2×2 shifted for energies, which are extrapolated from a Gaussian smearing of 0.2 eV. Each energy had a search for lower electronic states. rev-vdW-DF2's also tested for a magnet, and the other methods have spin only where it found one. In a bond or a structure the slab's atoms are marked (s) and the layer's (l), and z is from the slab's highest atom under the layer alone. Atoms count as bonded within 1.22 times the sum of their covalent radii plus 0.1 Å, and hollows of different stacking aren't told apart. Wavenumbers are with the slab held still, so by the reduced mass the stretch of a bond to one of its atoms is too low, by up to about half where that atom is much the lighter. The layer is held still too, so the stretch of a heavy atom's bond to one of its light atoms can be several times too low. The layer's copies are spectators, and whatever the equation names is added to them. Every structure has that same count, which stay whole on the slab but are arranged anew, and its energy is taken against the layer alone, as its own search arranged it, which needn't be the lowest way. What is added can squeeze the spectators into the rest of a small cell, which can cost more than on a wide face at this coverage. Only a metal atom that is added, bare or in a complex, may bond to spectators, and not if one of its ligands is their like. Any other bond to one counts as another species, and so as another step. Whether such a layer would form, or last at a process's temperature, isn't tested here. Each reactant and product is at its lowest found, in a cell of its own with the whole layer. But Ru(C2H5)Cp(CO)2* was sought by landing the free molecule, so a lower form may lie behind a barrier. A path may pass through such a form, and the values still count from the given one.", "the_layer_alone_in_rev-vdW-DF2": {"copies_by_their_bonds": {"O to 3 Ru": 12, "O to 2 Ru": 3}}, "search": "The learned potential PET-MAD began 18 scans and 40 guesses with the bonds half made, tried tops in 64 further arrangements of the spectators, and refined the lowest. DFT tried 3 of its lowest paths, and a lower one may exist. Moves between sites, of the spectators too, are taken to be faster than the step.", "known_errors": ["Against 15 barriers of small molecules on Ru, Rh, Ir and NiAl, derived from measurements (three are those of functionals that match molecular beams, one of them RPBE), the mean absolute error was 0.41 eV (46% of the mean size) in rev-vdW-DF2, 0.50 (55%) in r²SCAN+rVV10, 0.35 (39%) in optB88-vdW and 0.16 (18%) in RPBE. On average rev-vdW-DF2 put the 7 from the gas 0.56 eV (77%) too low, the 5 splittings on the surface 0.29 eV (31%) too low and the 3 recombinations 0.28 eV (22%) too high. In rev-vdW-DF2, 29 differences between them of over 0.2 eV (0.87 on average) were 58% off, and 86% had the right sign. So rev-vdW-DF2 missed our pass mark (0.2 eV and 25%, with differences under 50% off and 85% right in sign). RPBE met it. Trends between faces are barely tested. No measured case had a halogen, a precursor or a large ligand, or was on Mo or a silicide.", "In all 26 whole reactions that were checked against tabulated enthalpies (of metal halides, carbonyls and RuO₄), all four methods put the way from the gaseous precursor to the film too far uphill, by a mean 1.6 to 1.9 eV a molecule (47% to 57% of the mean size). Their spread doesn't show this error, and how it's shared among the steps is unknown.", "That check is of clean faces. Among spectators only two values were checked, water's binding among O on Ru and CO's barrier to burning among O on Rh (with 0.44 of a layer, against the measured 0.5), and the mean absolute error was 0.18 eV (20% of the mean size) in rev-vdW-DF2, 0.33 (37%) in r²SCAN+rVV10, 0.18 (21%) in optB88-vdW and 0.27 (30%) in RPBE. These are too few for a pass.", "A lower arrangement may exist. A fragment that is no step's reactant has seldom had such a start.", "Of 161 random states and tops on covered faces, a search twice as long from another seed found one lower by over 0.1 eV for 29 (18%), by 1.12 eV at most, and only a higher one for 25. It found one for 1 of the 2 that had none.", "In 14 random cases with no spin in the narrower cells, VASP's r²SCAN+rVV10 gave the saddles' heights over their two ends within 0.008 eV of this program's on average (1.0% of their mean size), and 0.04 eV at worst."], "outcome": "The top is a saddle that was converged on DFT's forces, with a negative curvature along its mode. DFT relaxations from its two sides gave the structures before and after it. Those could stop at 0.05 eV/Å, so either may be a shelf and no true minimum.", "top_above_the_reactants_eV": {"covered": {"rev-vdW-DF2": 0.93, "r²SCAN+rVV10": 0.93, "optB88-vdW": 0.91, "RPBE": 1.06, "range": "0.15 eV, 16% of their mean size (0.02 eV without RPBE)"}}, "top_above_the_free_molecule_eV": {"covered": {"rev-vdW-DF2": -1.02, "r²SCAN+rVV10": -1.2, "optB88-vdW": -1.16, "RPBE": 0.96, "range": "2.16 eV, 199% of their mean size (0.18 eV without RPBE)", "signs": "differ, but only by RPBE's"}, "clean": {"rev-vdW-DF2": -2.8, "r²SCAN+rVV10": -3.3, "optB88-vdW": -2.61, "RPBE": -0.45}}, "rise_of_the_top_from_the_clean_face_eV": {"rev-vdW-DF2": 1.78, "r²SCAN+rVV10": 2.11, "optB88-vdW": 1.45, "RPBE": 1.4, "range": "0.71 eV, 42% of their mean size (0.66 eV without RPBE)", "signs": "agree"}, "rates": {"about": "By transition-state theory, at kT/h over the highest in free energy of the top and the two sides, with no tunnelling, diffusion or count of equivalent paths. Where two fragments meet, a constant is per site, and is to be multiplied by both coverages. The adsorbate's atoms vibrate harmonically on a rigid slab, with imaginary modes and those under 50 cm⁻¹ raised to that, which understates the entropy of what is loosely bound. They leave out the layer's own vibrations and the entropy of its arrangements. The products apart have no energy here, so no rise to them is counted.", "°C": [200, 300, 400], "forward": {"rev-vdW-DF2_zero_point_change_to_the_top_eV": -0.13, "rev-vdW-DF2_prefactor_over_the_top_at_300_°C_per_s": "3.4e+12", "log10_rate_constant_per_s": {"rev-vdW-DF2": [3.9, 5.5, 6.5], "r²SCAN+rVV10": [3.9, 5.5, 6.6], "optB88-vdW": [4.2, 5.7, 6.7], "RPBE": [2.6, 4.4, 5.6], "range": [1.6, 1.3, 1.1], "range_without_RPBE": [0.3, 0.2, 0.2]}}, "from_the_gas": {"about": "Of an ideal gas that is trapped at every collision, and then either leaves or takes this step, on 15 sites a nm². It assumes a free way to where the path begins, which may be a ready hole in the layer, so the real chance may be orders of magnitude lower.", "collisions_per_site_and_s_at_10_Pa": [5100.0, 4600.0, 4300.0], "log10_chance_per_collision_if_the_way_in_is_free": {"rev-vdW-DF2": [0.0, 0.0, 0.0], "r²SCAN+rVV10": [0.0, 0.0, 0.0], "optB88-vdW": [0.0, 0.0, 0.0], "RPBE": [-16.2, -14.5, -13.2], "range": [16.2, 14.5, 13.2], "range_without_RPBE": [0.0, 0.0, 0.0]}}}, "in_rev-vdW-DF2": {"apart": {"Ru(C2H5)Cp(CO)2*": "Ru to 2 Ru; C to 1 Ru (×2); O to 1 Ru"}, "along_the_path": {"before": {"eV_against_the_top_on_the_structures_mesh": -0.09, "parting_C2–H4_Å": 1.2, "bonded": "Ru to 2 Ru; C to 1 Ru (×2); H to 1 Ru"}, "top": {"eV_against_the_top_on_the_structures_mesh": 0.0, "parting_C2–H4_Å": 1.49, "bonded": "Ru to 2 Ru; C to 1 Ru (×2); H to 1 Ru"}, "after": {"eV_against_the_top_on_the_structures_mesh": -0.36, "parting_C2–H4_Å": 2.4, "bonded": "Ru to 2 Ru; C to 1 Ru (×2); H to 2 Ru"}}, "at_the_top": {"bonds_to_the_slab_Å": {"Ru1–Ru(s)": [2.89, 2.93], "C2–Ru(s)": [2.2], "H4–Ru(s)": [1.71], "C21–Ru(s)": [2.1]}, "own_bonds_Å": {"Ru1–C2": 2.16, "C2–C5": 1.52, "Ru1–C9": 2.38, "Ru1–C11": 2.33, "C9–C11": 1.43, "Ru1–C13": 2.22, "C11–C13": 1.42, "Ru1–C15": 2.24, "C13–C15": 1.45, "Ru1–C17": 2.34, "C9–C17": 1.43, "C15–C17": 1.41, "Ru1–C19": 1.87, "C19–O20": 1.15, "Ru1–C21": 2.04, "C21–O22": 1.18}, "bader_charge_e": 0.31, "bader_charges_e": {"Ru1": 0.73, "C2": -0.3, "C5": 0.02, "C9": -0.1, "C11": -0.06, "C13": -0.1, "C15": -0.09, "C17": -0.07, "C19": 1.01, "O20": -1.08, "C21": 0.81, "O22": -1.06}, "work_function_eV": {"the_layer_alone": 5.91, "with_it": 5.13}, "wavenumbers_cm-1": "698i 38 63 71 84 91 104 111 129 141 148 229 259 282 305 320 343 361 372 401 423 457 477 499 536 559 570 573 582 791 811 817 829 855 908 919 939 971 983 1001 1007 1026 1046 1052 1108 1244 1251 1337 1348 1350 1399 1420 1425 1437 1712 1808 2024 2935 2953 2988 3020 3074 3137 3149 3165 3167", "to_the_nearest_spectators_Å": ["H7–O(l) 2.49", "H7–O(l) 2.49", "C21–O(l) 2.53"], "structure_Å": "Ru1 0.00 0.00 2.49; C2 -0.47 -1.98 1.77; H3 0.35 -2.66 2.04; H4 -0.91 -2.15 0.35; C5 -1.78 -2.64 2.17; H6 -2.67 -2.03 1.95; H7 -1.89 -3.62 1.69; H8 -1.76 -2.85 3.26; C9 2.23 0.76 2.20; H10 2.85 0.83 1.30; C11 2.22 -0.35 3.09; H12 2.73 -1.30 2.93; C13 1.42 0.00 4.20; H14 1.24 -0.61 5.08; C15 0.94 1.36 4.00; H16 0.33 1.94 4.70; C17 1.45 1.81 2.76; H18 1.27 2.78 2.31; C19 -1.30 -0.42 3.76; O20 -2.06 -0.59 4.60; C21 -1.66 0.92 1.75; O22 -2.66 1.40 2.13; Ru(s) 0.47 -1.23 -0.08; Ru(s) -0.73 1.14 -0.11; O(l) -1.13 -5.18 -0.09; O(l) -3.67 -5.21 0.98; O(l) -0.49 2.92 0.74"}}, "notes": ["Ru(C2H5)Cp(CO)2* is bound differently on the clean face (Ru to 4 Ru; C to 1 Ru (×4); O to 1 Ru (×2); C to 3 Ru), so the two faces' values are of unlike states.", "The two faces' tops are bound in unlike ways, so their difference includes a change of path."], "doubts": ["The barrier to getting through the layer from the gas has no estimate here, and may be what limits this step."], "run_times": ["a search for a fragment's layers with the learned potential PET-MAD (140 atoms): 4,876 s on 16 vCPUs (AMD EPYC).", "anneals by molecular dynamics, and relaxations with a learned potential, and not DFT (115 atoms): 141 s on one shared H100.", "relaxations with a learned potential, and not DFT (115 atoms): 2 s on one shared H100.", "rev-vdW-DF2 relaxation of a slab in our DFT code, 5 runs (115 atoms): 158 to 586 s each on 16 vCPUs (AMD EPYC, Intel Xeon).", "rev-vdW-DF2 single point on a slab in our DFT code, with a search for lower electronic states, 4 runs (115 to 137 atoms): 98 to 1,432 s each on 16 vCPUs (AMD EPYC, Intel Xeon).", "a search for a fragment's poses with the learned potential PET-MAD (122 atoms): 2,779 s on 16 vCPUs (AMD EPYC).", "a search for a step's saddles with the learned potential PET-MAD, 2 runs (122 to 137 atoms): 2,431 to 4,520 s each on 16 vCPUs (AMD EPYC, Intel Xeon).", "a search for a fragment's poses among spectators with the learned potential PET-MAD (137 atoms): 2,905 s on 16 vCPUs (Intel Xeon).", "rev-vdW-DF2 search for a saddle and its ends in our DFT code, with the learned potential PET-MAD choosing the steps (137 atoms): 2,871 s on 16 vCPUs (Intel Xeon).", "r²SCAN+rVV10 single point on a slab in our DFT code, with a search for lower electronic states, 2 runs (115 to 137 atoms): 477 to 483 s each on 16 vCPUs (AMD EPYC, Intel Xeon).", "optB88-vdW single point on a slab in our DFT code, with a search for lower electronic states, 2 runs (115 to 137 atoms): 102 to 106 s each on 16 vCPUs (AMD EPYC).", "RPBE single point on a slab in our DFT code, with a search for lower electronic states, 2 runs (115 to 137 atoms): 58 to 114 s each on 16 vCPUs (AMD EPYC, Intel Xeon).", "rev-vdW-DF2 force constants of an adsorbate by finite differences in our DFT code, 4 runs (137 atoms): 1,251 to 2,470 s each on 16 vCPUs (AMD EPYC, Intel Xeon)."]}